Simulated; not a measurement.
{"formula": "LuVO4", "space_group": "I4_1/amd", "property": "the gap and the moments in a hybrid functional", "method": {"name": "a hybrid functional, starting from the crystal as relaxed in r²SCAN", "program": "dft", "settings": {"hybrid": "PBE0"}, "run_in": "PBE0", "as_run": ["The DFT code calculated the crystal as relaxed in r²SCAN, with no atom moved, in PBE0, which has 25% exact exchange at every range, with the rest of exchange and correlation from PBE."], "in_general": "Bands and any moments are made self-consistent in the hybrid from the ground state's magnetic order, with atoms held and without spin–orbit coupling. The less a crystal screens, the more exact exchange it needs. In our tests against 125 nonmagnetic solids' measured gaps, HSE06 was mostly nearer where PBE0 gave under 5 eV, which averaged 0.5 too wide. PBE0 was nearer above. Beyond 6.5 eV both fell short. The DFT code gives the levels and the moments, and our own scripts find the band edges among them."}, "notes": ["The DFT code calculated the crystal as relaxed in r²SCAN, with no atom moved, in PBE0, which has 25% exact exchange at every range, with the rest of exchange and correlation from PBE."], "values": {"band_gap_by_PBE0_in_eV": 5.24}, "structure": {"origin_choice": 2, "cell": {"a": 7.016, "c": 6.215}, "sites": [["Lu", "4a", 0, 0.75, 0.125], ["V", "4b", 0, 0.25, 0.375], ["O", "16h", 0, 0.0631, 0.1996]], "relaxed_in": "r²SCAN", "starting_structure": "a measured one from the Crystallography Open Database"}, "notes_on_the_results": {"notes": ["Band gap (PBE0): 5.24 eV, direct, at Γ. r²SCAN's own gap is 3.32 eV, and direct."]}, "run_times": {"this_calculation": ["PBE0 single point (12 atoms, 32 k-points): 6 s on 16 vCPUs (AMD EPYC)."]}}